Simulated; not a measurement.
{"formula": "Ni3Sb", "space_group": "Pmmn", "property": "surface energy and work function", "of": {"face": "(0 1 0)", "termination": "half a plane of Ni, with NiSb at 1.32 Å beneath it as cut"}, "method": {"name": "r²SCAN on a slab", "program": "dft", "known_error": "In our r²SCAN tests, work functions were 0.2 eV too low on average and up to 0.7 (37 faces of 16 crystals), and five elements' mean surface energies within 21% of measurement; compounds' are untested."}, "notes": ["The slab has no spin, so any moment that Ni would take up at the face is left out.", "The surface stress is rough: in our test on one face of a metal, it went from 0.8 to 1.9 N/m with the mesh and the thickness.", "The cut leaves half of one plane on each side, and a face that ends in a whole plane can have very different values.", "The cut breaks 31.6 Ni–Ni (2.55 to 2.64 Å) and 31.6 Ni–Sb (2.58 to 2.64 Å) bonds per nm², for the two new faces together.", "The slab is bare and stoichiometric. A learned potential (PET-OMat) chose its cut and starting positions, from which r²SCAN relaxed it. A reconstruction may have been missed, and no other thickness was tried.", "The values leave out spin–orbit coupling.", "The remaining notes are on the crystal's structure and ground state.", "A real form can lie above another if it is made at high pressure or temperature. DFT can also misrank two forms, as r²SCAN puts rutile above anatase, and hcp Co above bcc."], "caution": "The crystal's structure or ground state is in some doubt; see the notes after the results.", "structure": {"origin_choice": 2, "cell": {"a": 4.244, "b": 5.274, "c": 4.479}, "sites": [["Ni", "2a", 0.25, 0.25, 0.1844], ["Ni", "4e", 0.25, 0.0005, 0.6727], ["Sb", "2b", 0.25, 0.75, 0.1787]], "relaxed_in": "r²SCAN", "starting_structure": "a measured one from the Crystallography Open Database", "slab": {"atoms": 48, "thickness_A": 15.8, "surface_cell": {"a": 4.24, "b": 8.96, "gamma": 90.0}}}, "values": {"surface_energy_J_per_m2": 1.58, "work_function_eV": 4.5, "tensile_surface_stress_averaged_over_directions_N_per_m": 2.0, "outer_atoms_move_out_from_slab_middle_A": {"Ni": -0.32}}, "ground_state": {"method": "r²SCAN", "program": "dft", "energy_above_hull_meV_per_atom": 27, "magnetic_order": "none"}, "notes_on_the_results": {"notes": ["Another cut of this face gives 1.65 J/m², as the mean of its two sides.", "Another cut of this face gives 1.56 J/m².", "The remaining notes are on the crystal's structure and ground state.", "Another structure of this formula, one built by analogy with a form of Pt₃Sb, in space group I4/mmm, lies 7 meV per atom below the crystal."]}, "run_times": {"this_property": ["The learned potential PET-OMat, first guess at the structure, which DFT may not use (8 atoms): 10 s on 4 vCPUs (AMD EPYC).", "The learned potential PET-OMat, screening and relaxations of candidate slabs, 4 runs (at most 112 atoms): from 34 s (1 face) to 2.2 min (12 faces) on 16 vCPUs, summing to 4.1 min.", "r²SCAN relaxation in a fixed cell, 5 runs (cell with vacuum): from 20 s (24 atoms, 63 k-points, 3 steps) to 1.8 min (48 atoms, 45 k-points, 4 steps) on 16 vCPUs (AMD EPYC), summing to 4.5 min.", "r²SCAN single point, 7 runs: from 12 s (8 atoms, 13×13×13 k-mesh) to 2.1 min (48 atoms, 91 k-points, cell with vacuum) on 16 vCPUs (AMD EPYC), summing to 6.0 min.", "r²SCAN single point, 2 runs (8 atoms): 36 s (2,145 k-points) and 43 s (2,288 k-points) on 4 vCPUs (Intel Xeon 6975P-C).", "Together these used 4.0 vCPU-hours.", "These runs were for 5 cuts of its faces together."]}}